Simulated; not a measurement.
{"material": "amorphous SiO₂/largely crystalline HfO₂ with an oxide layer of 75% Ca and 25% La", "family": "dipole layers between amorphous silica and largely crystalline hafnia", "design": {"dopant": "La", "codopant": "Ca", "share": 75}, "added_cations_1e14_per_cm2": {"Ca": 5.44, "La": 1.81}, "method": "Learned potentials made this structure. NEP89 quenched the two films, and PET-MAD relaxed them, and then, with every mass set to 25 u, melted the middle of the stack at 5000 K, held it at 3200 K for 4.5 ps, cooled it to 1400 K in 9 ps and then to 100 K, and relaxed it. r²SCAN at 500 eV (PAW, Γ point, dipole correction) then relaxed it for up to 12 steps, towards 0.12 eV/Å. Atoms tagged 0 stayed where the potentials put them, and those tagged 2 moved as one body. The undoped stacks' and crystalline oxides' values were calculated beforehand in the DFT code, with the same PAW files. A threshold shift is the vacuum step of a blank, which is the same stack with a layer of HfO₂, less this stack's.", "check_against_measurements": "This method missed its check: for six elements, differences between mean shifts were 0.32 V off, where 0.25 was allowed and predicting no change gives 0.44. That supports a large change's direction, and not its size. The other quantities are unchecked. No measured shift was compared for Ca.", "limits": "There is no silicon channel, gate metal or fixed charge, and the layer was put at the interface by hand. The potentials have no explicit long-range electrostatics. PET-MAD's energies favour large dipoles more than r²SCAN's do, so it probably exaggerates differences between layers. The slab's free faces can set its gap. The melt's height is fixed by an assumed volume for each oxide, which the added thickness mostly repeats.", "note": "This is one small glass. Its step scatters from glass to glass by 0.6 to 1.2 V, depending on the layer, so only the mean of many is a prediction. A state's shares are as the DFT code divides it among the atoms, and another division would give other shares.", "zero_of_the_shifts": "The blank only adds HfO₂ to HfO₂, which should shift nothing, yet its vacuum step lies 0.26 ± 0.05 V from that of the stack with no layer, for an unknown cause. So the zero of these shifts is unsure by about that much, and those from the blank were mostly more negative than the measured ones.", "threshold_shift_of_all_cells_V": {"mean": -0.811, "standard_error": 0.077, "cells": 128, "mean_from_the_stack_with_no_layer": -0.547}, "r2SCAN": {"vacuum_step_hafnia_less_silica_eV": -1.203, "slab_gap_eV": 4.089, "highest_filled_state_shares": {"Si": 0.0, "O": 0.9, "Hf": 0.02, "Ca": 0.05, "La": 0.02}, "lowest_empty_state_shares": {"Si": 0.0, "O": 0.41, "Hf": 0.58, "Ca": 0.0, "La": 0.0}, "threshold_shift_V": -0.879, "largest_force_left_eV_per_angstrom": 0.183, "dopants": {"Ca": {"effective_coordination_number": 4.93, "oxygen_bond_angstrom": 2.37, "share_of_its_oxygens_on_Si": 0.54, "share_of_its_oxygens_on_Hf": 0.46}, "La": {"effective_coordination_number": 5.0, "oxygen_bond_angstrom": 2.37, "share_of_its_oxygens_on_Si": 0.5, "share_of_its_oxygens_on_Hf": 0.4}}, "Si_O_Si_bridges": 42, "oxygens_on_one_Si": 12, "O_O_bonds": 0}, "structure_from_the_learned_potentials": {"cell_angstrom": [10.5, 10.5, 29.0], "elements": "Si Si Si O O Si O Si O O O O O Si O Si O Si O O O Si O O Si O O O O O Si Si Si O Si Si O Si O O O O Si O Si O O O O O Si Si O O O Si Si O O O Si O O Si O O O O O O O O Hf O O O Hf O O O O O O O O O O O Hf Hf O O O O Hf O Hf Hf Hf Hf Hf O O O O Hf O Hf O Hf Hf O O O O Hf O O Hf O Hf Hf Hf O O Hf Hf O Hf Hf O O O O Hf O O O O O O O O O Ca Ca O Ca La Ca O O Ca O Ca La O O O O O", "tags": "10000010011110101010001000001111110011000001101000111111111011110110100012221221221222211111122111212121121212221121112221122111221221211122122111111111111111111", "positions_angstrom": [[3.654, 4.898, 11.197], [4.351, 6.326, 8.937], [2.448, 8.462, 8.088], [2.838, 4.144, 6.248], [7.627, 9.33, 5.39], [5.653, 1.527, 7.837], [5.198, 0.728, 9.127], [7.677, 0.293, 6.085], [6.146, 0.677, 6.518], [0.58, 4.23, 13.33], [7.086, 8.714, 11.35], [3.837, 6.345, 10.45], [5.114, 7.65, 12.775], [7.079, 5.138, 6.19], [9.328, 2.154, 12.53], [1.261, 4.443, 6.498], [2.498, 4.111, 10.332], [0.442, 7.311, 6.439], [4.618, 9.213, 10.726], [1.574, 8.473, 6.705], [0.241, 3.421, 5.697], [9.214, 2.897, 6.013], [8.808, 7.962, 13.15], [8.537, 1.519, 5.354], [8.112, 7.9, 6.02], [5.745, 7.101, 8.779], [7.882, 7.853, 7.641], [10.353, 6.924, 7.89], [10.34, 3.605, 10.355], [0.827, 1.098, 11.276], [0.161, 7.391, 9.47], [9.734, 1.121, 11.352], [8.7, 8.669, 11.715], [0.682, 6.05, 10.187], [7.291, 6.694, 8.63], [4.309, 4.074, 6.927], [9.462, 3.102, 14.943], [10.392, 2.298, 16.058], [3.362, 9.729, 8.436], [4.557, 2.524, 7.239], [8.149, 4.062, 5.629], [8.451, 0.153, 7.502], [8.473, 1.536, 8.371], [9.57, 8.165, 10.41], [4.024, 10.368, 9.795], [7.405, 5.312, 7.782], [1.385, 8.448, 9.322], [3.285, 7.091, 8.002], [7.002, 2.208, 8.441], [9.685, 7.836, 5.586], [5.589, 8.97, 12.0], [9.609, 3.552, 13.338], [7.829, 6.196, 10.058], [2.928, 5.268, 12.651], [8.468, 4.5, 12.772], [2.012, 0.318, 14.901], [2.259, 1.25, 12.015], [8.942, 1.346, 9.921], [1.092, 9.53, 15.187], [4.376, 4.826, 8.361], [2.19, 4.057, 13.505], [5.14, 4.362, 11.454], [2.677, 4.39, 15.001], [1.0, 4.492, 9.759], [0.984, 4.418, 8.118], [3.24, 0.871, 10.79], [5.556, 10.165, 13.1], [9.368, 2.627, 7.611], [1.192, 1.715, 15.28], [7.318, 6.586, 5.456], [1.026, 5.926, 5.86], [5.529, 4.662, 6.001], [1.496, 9.63, 19.501], [3.776, 6.323, 21.824], [6.263, 1.077, 23.583], [3.776, 9.823, 21.825], [6.449, 2.825, 19.455], [6.305, 6.324, 21.626], [1.058, 6.319, 21.647], [5.091, 4.488, 19.967], [6.262, 4.575, 23.58], [3.463, 1.069, 23.643], [10.417, 4.501, 19.946], [8.703, 8.071, 23.646], [1.017, 4.57, 23.603], [6.263, 8.08, 23.576], [9.032, 2.816, 21.831], [2.564, 2.535, 17.734], [6.277, 9.939, 19.52], [3.98, 8.111, 17.616], [5.376, 8.094, 19.908], [2.365, 4.664, 19.15], [5.097, 8.322, 15.772], [6.305, 9.83, 21.622], [2.314, 6.32, 23.226], [7.893, 6.75, 18.565], [1.226, 6.231, 19.56], [8.987, 4.66, 18.207], [10.15, 1.068, 22.126], [9.016, 0.859, 18.49], [7.556, 9.821, 23.211], [2.531, 7.771, 19.303], [1.059, 9.821, 21.645], [5.227, 9.974, 17.805], [5.159, 6.387, 17.829], [2.314, 2.819, 23.226], [9.108, 8.084, 16.216], [10.147, 4.568, 22.129], [7.95, 9.555, 18.487], [7.555, 6.321, 23.213], [2.314, 9.82, 23.227], [9.032, 9.819, 21.829], [10.465, 8.008, 20.016], [10.314, 1.375, 19.895], [6.307, 2.819, 21.623], [1.308, 2.841, 19.358], [8.084, 2.691, 18.103], [4.994, 1.086, 19.914], [7.555, 2.818, 23.212], [3.463, 8.07, 23.642], [4.894, 4.573, 22.107], [5.291, 10.168, 15.063], [6.213, 6.143, 19.54], [1.06, 2.815, 21.644], [3.778, 2.822, 21.827], [9.325, 8.092, 18.175], [3.794, 1.035, 18.171], [3.511, 0.514, 15.622], [4.893, 8.074, 22.105], [4.895, 1.073, 22.106], [5.311, 2.619, 17.715], [1.019, 8.072, 23.603], [8.701, 4.568, 23.644], [7.562, 4.548, 19.655], [10.148, 8.071, 22.128], [8.052, 4.864, 16.559], [7.496, 1.07, 19.86], [0.028, 6.318, 17.897], [1.019, 1.072, 23.603], [8.705, 1.067, 23.645], [0.016, 9.82, 18.213], [9.033, 6.32, 21.834], [3.462, 4.572, 23.641], [2.742, 9.788, 17.894], [7.221, 2.817, 15.971], [3.976, 6.626, 14.406], [6.925, 0.566, 15.438], [0.72, 7.379, 15.701], [6.666, 5.916, 12.504], [9.07, 9.852, 14.755], [5.844, 5.533, 14.627], [2.358, 1.028, 19.71], [8.267, 4.027, 10.24], [9.44, 1.05, 16.46], [6.976, 6.732, 16.126], [3.674, 4.476, 17.14], [2.587, 2.68, 12.727], [9.189, 10.225, 11.99], [2.339, 0.24, 13.288], [2.811, 6.974, 16.483], [0.076, 3.182, 17.465]]}, "structure_after_r2SCAN": {"cell_angstrom": [10.5, 10.5, 29.0], "elements": "Si Si Si O O Si O Si O O O O O Si O Si O Si O O O Si O O Si O O O O O Si Si Si O Si Si O Si O O O O Si O Si O O O O O Si Si O O O Si Si O O O Si O O Si O O O O O O O O Hf O O O Hf O O O O O O O O O O O Hf Hf O O O O Hf O Hf Hf Hf Hf Hf O O O O Hf O Hf O Hf Hf O O O O Hf O O Hf O Hf Hf Hf O O Hf Hf O Hf Hf O O O O Hf O O O O O O O O O Ca Ca O Ca La Ca O O Ca O Ca La O O O O O", "tags": "10000010011110101010001000001111110011000001101000111111111011110110100012221221221222211111122111212121121212221121112221122111221221211122122111111111111111111", "positions_angstrom": [[3.574, 4.762, 11.082], [4.351, 6.326, 8.937], [2.448, 8.462, 8.088], [2.838, 4.144, 6.248], [7.627, 9.33, 5.39], [5.653, 1.527, 7.837], [5.218, 0.723, 9.126], [7.677, 0.293, 6.085], [6.146, 0.677, 6.518], [0.352, 4.241, 13.172], [7.09, 8.499, 11.465], [3.82, 6.254, 10.439], [5.028, 7.421, 12.66], [7.079, 5.138, 6.19], [9.562, 1.887, 12.522], [1.261, 4.443, 6.498], [2.477, 3.982, 10.179], [0.442, 7.311, 6.439], [4.698, 9.12, 10.642], [1.574, 8.473, 6.705], [0.241, 3.421, 5.697], [9.214, 2.897, 6.013], [9.047, 7.712, 13.037], [8.537, 1.519, 5.354], [8.112, 7.9, 6.02], [5.745, 7.101, 8.779], [7.882, 7.853, 7.641], [10.353, 6.924, 7.89], [10.318, 3.534, 10.316], [0.773, 0.825, 10.917], [0.199, 7.333, 9.456], [9.715, 0.914, 11.254], [8.731, 8.466, 11.666], [0.691, 5.989, 10.185], [7.291, 6.694, 8.63], [4.309, 4.074, 6.927], [9.111, 3.1, 14.672], [10.003, 2.239, 15.752], [3.362, 9.729, 8.436], [4.557, 2.524, 7.239], [8.149, 4.062, 5.629], [8.451, 0.153, 7.502], [8.473, 1.536, 8.371], [9.553, 8.097, 10.307], [4.077, 10.311, 9.778], [7.405, 5.312, 7.782], [1.417, 8.397, 9.341], [3.285, 7.091, 8.002], [7.002, 2.208, 8.441], [9.685, 7.836, 5.586], [5.543, 8.782, 11.989], [9.466, 3.403, 13.085], [7.811, 6.174, 10.052], [2.745, 5.112, 12.47], [8.266, 4.116, 12.328], [1.606, 0.255, 14.661], [2.097, 1.094, 11.818], [8.855, 1.297, 9.916], [0.62, 9.52, 14.912], [4.376, 4.826, 8.361], [1.947, 3.922, 13.299], [5.021, 4.16, 11.35], [2.483, 4.175, 14.772], [0.971, 4.428, 9.735], [0.984, 4.418, 8.118], [3.26, 0.769, 10.768], [5.415, 9.935, 13.108], [9.368, 2.627, 7.611], [0.819, 1.692, 14.962], [7.318, 6.586, 5.456], [1.026, 5.926, 5.86], [5.529, 4.662, 6.001], [0.973, 9.47, 19.116], [3.203, 6.19, 21.404], [5.69, 0.944, 23.163], [3.203, 9.69, 21.406], [5.92, 2.708, 19.023], [5.732, 6.19, 21.206], [0.485, 6.186, 21.227], [4.542, 4.372, 19.529], [5.689, 4.442, 23.16], [2.891, 0.936, 23.224], [9.838, 4.397, 19.567], [8.13, 7.938, 23.226], [0.445, 4.437, 23.183], [5.69, 7.947, 23.156], [8.459, 2.683, 21.412], [2.005, 2.399, 17.406], [5.748, 9.818, 19.094], [3.435, 7.96, 17.201], [4.819, 7.983, 19.472], [1.805, 4.505, 18.882], [4.693, 8.18, 15.483], [5.732, 9.697, 21.202], [1.742, 6.187, 22.807], [7.368, 6.663, 18.176], [0.669, 6.101, 19.16], [8.497, 4.534, 17.833], [9.577, 0.935, 21.707], [8.462, 0.746, 18.056], [6.983, 9.688, 22.791], [1.998, 7.598, 18.905], [0.486, 9.688, 21.226], [4.759, 9.925, 17.333], [4.649, 6.247, 17.421], [1.741, 2.686, 22.806], [8.573, 8.033, 15.815], [9.574, 4.435, 21.709], [7.441, 9.417, 18.113], [6.983, 6.188, 22.794], [1.742, 9.687, 22.807], [8.459, 9.686, 21.41], [9.925, 7.865, 19.618], [9.714, 1.274, 19.488], [5.734, 2.686, 21.204], [0.754, 2.695, 19.016], [7.548, 2.605, 17.645], [4.443, 0.935, 19.514], [6.982, 2.684, 22.793], [2.89, 7.937, 23.223], [4.321, 4.44, 21.687], [4.96, 10.138, 15.051], [5.692, 6.034, 19.136], [0.487, 2.682, 21.224], [3.205, 2.689, 21.408], [8.842, 7.965, 17.756], [3.234, 0.914, 17.796], [3.079, 0.448, 15.425], [4.32, 7.941, 21.685], [4.322, 0.94, 21.687], [4.751, 2.508, 17.338], [0.446, 7.939, 23.184], [8.129, 4.434, 23.224], [7.01, 4.434, 19.23], [9.575, 7.938, 21.709], [7.725, 4.868, 16.139], [6.938, 0.962, 19.417], [-0.483, 6.198, 17.488], [0.446, 0.939, 23.184], [8.132, 0.934, 23.225], [-0.498, 9.697, 17.848], [8.46, 6.187, 21.414], [2.889, 4.439, 23.222], [2.264, 9.635, 17.557], [6.667, 3.026, 15.443], [3.706, 6.413, 14.186], [6.556, 0.634, 15.3], [0.09, 7.295, 14.997], [6.514, 5.654, 12.357], [8.697, 9.911, 14.488], [5.592, 5.179, 14.404], [1.788, 0.87, 19.348], [8.269, 4.004, 9.963], [9.116, 0.955, 16.113], [6.537, 6.675, 15.843], [3.19, 4.337, 16.96], [2.275, 2.549, 12.505], [9.103, 10.062, 11.917], [2.073, 0.103, 13.091], [2.275, 6.912, 16.033], [-0.397, 3.115, 17.154]]}, "run_times": ["melt and quench of 2 cells with the learned potential PET-MAD, 64 runs (161 atoms): 1,942 to 5,912 s each on 4 vCPUs (AMD EPYC, Intel Xeon).", "r²SCAN relaxation, 128 runs (161 atoms): 113 to 760 s each on 16 vCPUs (AMD EPYC, Intel Xeon).", "HSE06 single point, 4 runs (161 atoms): 579 to 783 s each on 16 vCPUs (AMD EPYC, Intel Xeon)."]}